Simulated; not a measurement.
{"series": "Hf0.5Zr0.5O2 with n Sr on cation sites and n anion vacancies, in a cell of 32 formula units, as a (111) film at 0% strain", "what_changes": "the number n", "about": "These values are gathered from the members' own records, and the series may have further members that aren't given here. A pair of members is compared in the methods that have both. The methods disagree on it if two put it in opposite orders, each by more than any stated margin, and it's otherwise too close to tell if one is within that margin. Signs are counted likewise. A percentage is null where the mean size is within the margin. Agreement between methods doesn't show that they're right.", "quantities": [{"quantity": "the monoclinic (P2₁/c) phase's energy over that of the polar phase in the film's named orientation, in meV per formula unit", "methods_and_checks": ["DFT, from structures that the learned potential PET-MAD proposed. Each semilocal functional has its own relaxations, and any other method is a single point on those of r²SCAN+rVV10. A film is a bulk cell, strained from its own composition's stress-free polar phase. This phase takes its lowest orientation on that plane in r²SCAN+rVV10, while the polar one that it's set against isn't turned. The other methods mostly keep that orientation, which needn't be their lowest. The nearest checks against measurements follow, for r²SCAN+rVV10. The tetragonal phase's energy over the monoclinic's at 0 K, against the heats of that change in hot HfO2 and ZrO2: 28% too high on 2 values (mark 30%); the change is 98% off. This missed our marks. Whether the dopants with which one lab found a high remanent polarisation (Y, La, Sr, Ba, Nd, Sm and Er) favour polar over monoclinic HfO2, at 6.25%, more than those with a low one (Al, Ga, In, Mg, Co and Ni): 42 of 42 pairs go the right way. This met our marks. The order within either group wasn't tested. Which way HfO2's phases move with more Y, Sr, Ba, Mg or Ce, against experiment: 5 of 6 go the right way. This met our marks. The wrong one is Mg's."], "members": [{"member": "n = 0 (Hf16Zr16O64)", "note": "Its own record lists a doubt. The cell that is listed as the monoclinic phase is strongly distorted, and lies 31% of the way to the tetragonal phase.", "r²SCAN": 26.6, "PBEsol": 36.9, "LDA": 59.2, "HSE06": 13.2}, {"member": "n = 1 (Zr16Hf15SrO63)", "note": "Its own record lists a doubt. The cell that is listed as the monoclinic phase is strongly distorted, and lies 33% of the way to the polar phase. In LDA, the monoclinic phase relaxed to a structure nearer to the polar phase.", "r²SCAN": 32.9, "PBEsol": 42.6, "HSE06": 21.1}, {"member": "n = 2 (Hf15Zr15Sr2O62)", "note": "Its own record lists a doubt. The cell that is listed as the monoclinic phase is strongly distorted, and lies 26% of the way to the polar phase.", "r²SCAN": 43.9, "PBEsol": 50.5, "LDA": 60.9, "HSE06": 29.4}]}, {"quantity": "the tetragonal (P4₂/nmc) phase's energy over that of the polar phase in the film's named orientation, in meV per formula unit", "methods_and_checks": ["DFT, from structures that the learned potential PET-MAD proposed. Each semilocal functional has its own relaxations, and any other method is a single point on those of r²SCAN+rVV10. A film is a bulk cell, strained from its own composition's stress-free polar phase. This phase takes its lowest orientation on that plane in r²SCAN+rVV10, while the polar one that it's set against isn't turned. The other methods mostly keep that orientation, which needn't be their lowest. The nearest checks against measurements follow, for r²SCAN+rVV10. The tetragonal phase's energy over the monoclinic's at 0 K, against the heats of that change in hot HfO2 and ZrO2: 28% too high on 2 values (mark 30%); the change is 98% off. This missed our marks. Whether the dopants with which one lab found a high remanent polarisation (Y, La, Sr, Ba, Nd, Sm and Er) favour polar over monoclinic HfO2, at 6.25%, more than those with a low one (Al, Ga, In, Mg, Co and Ni): 42 of 42 pairs go the right way. This met our marks. The order within either group wasn't tested. Which way HfO2's phases move with more Y, Sr, Ba, Mg or Ce, against experiment: 5 of 6 go the right way. This met our marks. The wrong one is Mg's."], "members": [{"member": "n = 0 (Hf16Zr16O64)", "r²SCAN+rVV10": 54.5, "r²SCAN": 56.8, "PBEsol": 51.3, "LDA": 40.9, "HSE06": 54.7}, {"member": "n = 1 (Zr16Hf15SrO63)", "note": "Its own record lists a doubt. Of the Hf and Zr that could have eight bonds in the tetragonal cell, fewer keep them in r²SCAN (48%) than in r²SCAN+rVV10 (85%). So that cell has distorted there, and part of the difference between the functionals is one of structure.", "r²SCAN+rVV10": 39.0, "PBEsol": 36.2, "LDA": 25.8, "HSE06": 38.8}, {"member": "n = 2 (Hf15Zr15Sr2O62)", "note": "Its own record lists a doubt. The cell that is listed as tetragonal is so only on average. It has distorted with the cell's own period, and only 44% of the Hf and Zr that could have eight bonds keep them. An undistorted tetragonal phase would lie higher.", "r²SCAN": -13.9, "PBEsol": -17.9, "LDA": -26.9, "HSE06": -19.0}]}, {"quantity": "the best-oriented polar phase's energy over that of the polar phase in the film's named orientation, in meV per formula unit", "methods_and_checks": ["DFT, from structures that the learned potential PET-MAD proposed. Each semilocal functional has its own relaxations, and any other method is a single point on those of r²SCAN+rVV10. A film is a bulk cell, strained from its own composition's stress-free polar phase. This phase takes its lowest orientation on that plane in r²SCAN+rVV10, while the polar one that it's set against isn't turned. The other methods mostly keep that orientation, which needn't be their lowest. The nearest checks against measurements follow, for r²SCAN+rVV10. The tetragonal phase's energy over the monoclinic's at 0 K, against the heats of that change in hot HfO2 and ZrO2: 28% too high on 2 values (mark 30%); the change is 98% off. This missed our marks. Whether the dopants with which one lab found a high remanent polarisation (Y, La, Sr, Ba, Nd, Sm and Er) favour polar over monoclinic HfO2, at 6.25%, more than those with a low one (Al, Ga, In, Mg, Co and Ni): 42 of 42 pairs go the right way. This met our marks. The order within either group wasn't tested. Which way HfO2's phases move with more Y, Sr, Ba, Mg or Ce, against experiment: 5 of 6 go the right way. This met our marks. The wrong one is Mg's."], "members": [{"member": "n = 0 (Hf16Zr16O64)", "r²SCAN+rVV10": 0.0, "r²SCAN": 0.0, "PBEsol": 0.0, "LDA": 0.0, "HSE06": 0.0}, {"member": "n = 1 (Zr16Hf15SrO63)", "r²SCAN+rVV10": 0.0, "r²SCAN": 0.0, "PBEsol": 0.0, "LDA": 0.0, "HSE06": 0.0}, {"member": "n = 2 (Hf15Zr15Sr2O62)", "r²SCAN+rVV10": 0.0, "r²SCAN": 0.0, "PBEsol": 0.0, "LDA": 0.0, "HSE06": -0.2}], "agreement": {"margin": 2.0, "all methods": {"on_each_member's_sign": {"agree": 0, "disagree": 0, "too_close_to_tell": 3}, "on_each_pair's_order": {"agree": 0, "disagree": 0, "too_close_to_tell": 3}}, "r²SCAN against r²SCAN+rVV10": {"on_each_member's_sign": {"agree": 0, "disagree": 0, "too_close_to_tell": 3}, "on_each_pair's_order": {"agree": 0, "disagree": 0, "too_close_to_tell": 3}, "mean_difference": 0.0, "mean_absolute_difference_as_percent_of_the_mean_size": null, "mean_absolute_difference_in_changes_between_members_as_percent_of_their_mean_size": null}, "PBEsol against r²SCAN+rVV10": {"on_each_member's_sign": {"agree": 0, "disagree": 0, "too_close_to_tell": 3}, "on_each_pair's_order": {"agree": 0, "disagree": 0, "too_close_to_tell": 3}, "mean_difference": 0.0, "mean_absolute_difference_as_percent_of_the_mean_size": null, "mean_absolute_difference_in_changes_between_members_as_percent_of_their_mean_size": null}, "LDA against r²SCAN+rVV10": {"on_each_member's_sign": {"agree": 0, "disagree": 0, "too_close_to_tell": 3}, "on_each_pair's_order": {"agree": 0, "disagree": 0, "too_close_to_tell": 3}, "mean_difference": 0.0, "mean_absolute_difference_as_percent_of_the_mean_size": null, "mean_absolute_difference_in_changes_between_members_as_percent_of_their_mean_size": null}, "HSE06 against r²SCAN+rVV10": {"on_each_member's_sign": {"agree": 0, "disagree": 0, "too_close_to_tell": 3}, "on_each_pair's_order": {"agree": 0, "disagree": 0, "too_close_to_tell": 3}, "mean_difference": -0.0667, "mean_absolute_difference_as_percent_of_the_mean_size": null, "mean_absolute_difference_in_changes_between_members_as_percent_of_their_mean_size": null}}}, {"quantity": "the polar phase's gap, in eV", "methods_and_checks": ["DFT, from structures that the learned potential PET-MAD proposed. Each semilocal functional has its own relaxations, and any other method is a single point on those of r²SCAN+rVV10. A film is a bulk cell, strained from its own composition's stress-free polar phase. The gap counts a defect's level. The nearest checks against measurements follow. The HSE06 gap, against a film of Hf0.5Zr0.5O2: 6% too high on 1 value (mark 10%). This met our marks."], "members": [{"member": "n = 0 (Hf16Zr16O64)", "r²SCAN+rVV10": 4.58, "r²SCAN": 4.58, "PBEsol": 4.03, "LDA": 4.06, "HSE06": 5.72}, {"member": "n = 1 (Zr16Hf15SrO63)", "r²SCAN+rVV10": 4.05, "r²SCAN": 4.09, "PBEsol": 3.59, "LDA": 3.56, "HSE06": 5.16}, {"member": "n = 2 (Hf15Zr15Sr2O62)", "r²SCAN+rVV10": 4.02, "r²SCAN": 4.06, "PBEsol": 3.55, "LDA": 3.52, "HSE06": 5.12}], "agreement": {"margin": 0.03, "all methods": {"on_each_member's_sign": {"agree": 3, "disagree": 0}, "on_each_pair's_order": {"agree": 2, "disagree": 0, "too_close_to_tell": 1}}, "r²SCAN against r²SCAN+rVV10": {"on_each_member's_sign": {"agree": 3, "disagree": 0}, "on_each_pair's_order": {"agree": 2, "disagree": 0, "too_close_to_tell": 1}, "mean_difference": 0.0267, "mean_absolute_difference_as_percent_of_the_mean_size": 0.6, "mean_absolute_difference_in_changes_between_members_as_percent_of_their_mean_size": 7.1}, "PBEsol against r²SCAN+rVV10": {"on_each_member's_sign": {"agree": 3, "disagree": 0}, "on_each_pair's_order": {"agree": 2, "disagree": 0, "too_close_to_tell": 1}, "mean_difference": -0.493, "mean_absolute_difference_as_percent_of_the_mean_size": 11.7, "mean_absolute_difference_in_changes_between_members_as_percent_of_their_mean_size": 16.1}, "LDA against r²SCAN+rVV10": {"on_each_member's_sign": {"agree": 3, "disagree": 0}, "on_each_pair's_order": {"agree": 2, "disagree": 0, "too_close_to_tell": 1}, "mean_difference": -0.503, "mean_absolute_difference_as_percent_of_the_mean_size": 11.9, "mean_absolute_difference_in_changes_between_members_as_percent_of_their_mean_size": 5.4}, "HSE06 against r²SCAN+rVV10": {"on_each_member's_sign": {"agree": 3, "disagree": 0}, "on_each_pair's_order": {"agree": 2, "disagree": 0, "too_close_to_tell": 1}, "mean_difference": 1.12, "mean_absolute_difference_as_percent_of_the_mean_size": 26.5, "mean_absolute_difference_in_changes_between_members_as_percent_of_their_mean_size": 7.1}}}, {"quantity": "the barrier to uniform reversal by the tetragonal structure, in meV per formula unit", "methods_and_checks": ["DFT, from structures that the learned potential PET-MAD proposed. Each semilocal functional has its own relaxations, and any other method is a single point on those of r²SCAN+rVV10. A film is a bulk cell, strained from its own composition's stress-free polar phase. A barrier is its top over the starting state, so it leaves out the larger climb from any lower structure on the way. Barriers have no measured values. The nearest checks against measurements follow, for r²SCAN+rVV10. The steepest slope of a uniform reversal's energy against its polarisation, on the route where it's least, against the coercive fields along c of (111) HfO2 films with Ce, Y or Zr: 7.7 times as large on 5 values (mark 50%). This missed our marks. Films switch by nuclei and moving walls."], "members": [{"member": "n = 0 (Hf16Zr16O64)", "r²SCAN+rVV10": 62.6, "r²SCAN": 61.4, "PBEsol": 59.5, "LDA": 57.6, "HSE06": 60.0}, {"member": "n = 1 (Zr16Hf15SrO63)", "r²SCAN+rVV10": 57.8, "r²SCAN": 57.3, "PBEsol": 54.5, "LDA": 51.7, "HSE06": 53.5}, {"member": "n = 2 (Hf15Zr15Sr2O62)", "note": "No value, as the reversed state relaxed to a structure nearer to the tetragonal phase."}], "agreement": {"margin": 2.0, "all methods": {"on_each_member's_sign": {"agree": 2, "disagree": 0}, "on_each_pair's_order": {"agree": 1, "disagree": 0}}, "r²SCAN against r²SCAN+rVV10": {"on_each_member's_sign": {"agree": 2, "disagree": 0}, "on_each_pair's_order": {"agree": 1, "disagree": 0}, "mean_difference": -0.85, "mean_absolute_difference_as_percent_of_the_mean_size": 1.4, "mean_absolute_difference_in_changes_between_members_as_percent_of_their_mean_size": 14.6}, "PBEsol against r²SCAN+rVV10": {"on_each_member's_sign": {"agree": 2, "disagree": 0}, "on_each_pair's_order": {"agree": 1, "disagree": 0}, "mean_difference": -3.2, "mean_absolute_difference_as_percent_of_the_mean_size": 5.3, "mean_absolute_difference_in_changes_between_members_as_percent_of_their_mean_size": 4.2}, "LDA against r²SCAN+rVV10": {"on_each_member's_sign": {"agree": 2, "disagree": 0}, "on_each_pair's_order": {"agree": 1, "disagree": 0}, "mean_difference": -5.55, "mean_absolute_difference_as_percent_of_the_mean_size": 9.2, "mean_absolute_difference_in_changes_between_members_as_percent_of_their_mean_size": 22.9}, "HSE06 against r²SCAN+rVV10": {"on_each_member's_sign": {"agree": 2, "disagree": 0}, "on_each_pair's_order": {"agree": 1, "disagree": 0}, "mean_difference": -3.45, "mean_absolute_difference_as_percent_of_the_mean_size": 5.7, "mean_absolute_difference_in_changes_between_members_as_percent_of_their_mean_size": 35.4}}}, {"quantity": "the barrier to uniform reversal across the cation planes, in meV per formula unit", "methods_and_checks": ["DFT, from structures that the learned potential PET-MAD proposed. Each semilocal functional has its own relaxations, and any other method is a single point on those of r²SCAN+rVV10. A film is a bulk cell, strained from its own composition's stress-free polar phase. A barrier is its top over the starting state, so it leaves out the larger climb from any lower structure on the way. Barriers have no measured values. The nearest checks against measurements follow, for r²SCAN+rVV10. The steepest slope of a uniform reversal's energy against its polarisation, on the route where it's least, against the coercive fields along c of (111) HfO2 films with Ce, Y or Zr: 7.7 times as large on 5 values (mark 50%). This missed our marks. Films switch by nuclei and moving walls."], "members": [{"member": "n = 0 (Hf16Zr16O64)", "r²SCAN+rVV10": 151.6, "r²SCAN": 164.3, "PBEsol": 155.5, "LDA": 154.0, "HSE06": 182.9}, {"member": "n = 1 (Zr16Hf15SrO63)", "r²SCAN+rVV10": 147.3, "r²SCAN": 158.1, "PBEsol": 148.9, "LDA": 148.2, "HSE06": 173.8}, {"member": "n = 2 (Hf15Zr15Sr2O62)", "r²SCAN+rVV10": 132.8, "r²SCAN": 141.1, "PBEsol": 133.1, "LDA": 134.2, "HSE06": 153.6}], "agreement": {"margin": 2.0, "all methods": {"on_each_member's_sign": {"agree": 3, "disagree": 0}, "on_each_pair's_order": {"agree": 3, "disagree": 0}}, "r²SCAN against r²SCAN+rVV10": {"on_each_member's_sign": {"agree": 3, "disagree": 0}, "on_each_pair's_order": {"agree": 3, "disagree": 0}, "mean_difference": 10.6, "mean_absolute_difference_as_percent_of_the_mean_size": 7.4, "mean_absolute_difference_in_changes_between_members_as_percent_of_their_mean_size": 23.4}, "PBEsol against r²SCAN+rVV10": {"on_each_member's_sign": {"agree": 3, "disagree": 0}, "on_each_pair's_order": {"agree": 3, "disagree": 0}, "mean_difference": 1.93, "mean_absolute_difference_as_percent_of_the_mean_size": 1.3, "mean_absolute_difference_in_changes_between_members_as_percent_of_their_mean_size": 19.1}, "LDA against r²SCAN+rVV10": {"on_each_member's_sign": {"agree": 3, "disagree": 0}, "on_each_pair's_order": {"agree": 3, "disagree": 0}, "mean_difference": 1.57, "mean_absolute_difference_as_percent_of_the_mean_size": 1.1, "mean_absolute_difference_in_changes_between_members_as_percent_of_their_mean_size": 8.0}, "HSE06 against r²SCAN+rVV10": {"on_each_member's_sign": {"agree": 3, "disagree": 0}, "on_each_pair's_order": {"agree": 3, "disagree": 0}, "mean_difference": 26.2, "mean_absolute_difference_as_percent_of_the_mean_size": 18.2, "mean_absolute_difference_in_changes_between_members_as_percent_of_their_mean_size": 55.9}}}, {"quantity": "the barrier on the lowest free path found, in meV per formula unit", "methods_and_checks": ["DFT, from structures that the learned potential PET-MAD proposed. Each semilocal functional has its own relaxations, and any other method is a single point on those of r²SCAN+rVV10. A film is a bulk cell, strained from its own composition's stress-free polar phase. A barrier is its top over the starting state, so it leaves out the larger climb from any lower structure on the way. On a free path the rows of atoms needn't reverse in step, so its barrier depends on the cell's size. The main method is r²SCAN+rVV10. The other methods have only the saddle that is highest in the main one. Barriers have no measured values. The nearest checks against measurements follow, for r²SCAN+rVV10. The steepest slope of a uniform reversal's energy against its polarisation, on the route where it's least, against the coercive fields along c of (111) HfO2 films with Ce, Y or Zr: 7.7 times as large on 5 values (mark 50%). This missed our marks. Films switch by nuclei and moving walls."], "members": [{"member": "n = 0 (Hf16Zr16O64)", "r²SCAN+rVV10": 57.8, "r²SCAN": 62.1, "PBEsol": 57.2, "LDA": 57.0}, {"member": "n = 1 (Zr16Hf15SrO63)", "r²SCAN+rVV10": 47.3, "r²SCAN": 46.9, "PBEsol": 44.2, "LDA": 39.9, "HSE06": 44.0}, {"member": "n = 2 (Hf15Zr15Sr2O62)", "note": "Not every route had a reversed state to search towards.", "r²SCAN+rVV10": 24.1, "r²SCAN": 29.4, "PBEsol": 26.4, "LDA": 24.5, "HSE06": 34.5}]}, {"quantity": "the polarisation that reverses by the tetragonal structure, in μC/cm²", "methods_and_checks": ["DFT, from structures that the learned potential PET-MAD proposed. Each semilocal functional has its own relaxations, and any other method is a single point on those of r²SCAN+rVV10. A film is a bulk cell, strained from its own composition's stress-free polar phase. The nearest checks against measurements follow, for r²SCAN+rVV10. The polarisation by the tetragonal route, against spontaneous ones inferred from Y-doped HfO2 films: 12% off on 3 values (mark 20%). This met our marks. That polarisation, against √3 times the remanent one of (111) HfO2 films with Ce, Y or Zr: 2.1 times as large on 5 values (mark 20%); the changes are 46% off; 2 of 2 go the right way. This missed our marks. A remanent value counts only the part of a film that is polar and switches."], "members": [{"member": "n = 0 (Hf16Zr16O64)", "r²SCAN+rVV10": 53.8, "r²SCAN": 52.0, "PBEsol": 54.5, "LDA": 56.6}, {"member": "n = 1 (Zr16Hf15SrO63)", "r²SCAN+rVV10": 48.7, "r²SCAN": 47.1, "PBEsol": 49.4, "LDA": 51.2}, {"member": "n = 2 (Hf15Zr15Sr2O62)", "note": "No value, as the reversed state relaxed to a structure nearer to the tetragonal phase."}], "agreement": {"margin": 0.3, "all methods": {"on_each_member's_sign": {"agree": 2, "disagree": 0}, "on_each_pair's_order": {"agree": 1, "disagree": 0}}, "r²SCAN against r²SCAN+rVV10": {"on_each_member's_sign": {"agree": 2, "disagree": 0}, "on_each_pair's_order": {"agree": 1, "disagree": 0}, "mean_difference": -1.7, "mean_absolute_difference_as_percent_of_the_mean_size": 3.3, "mean_absolute_difference_in_changes_between_members_as_percent_of_their_mean_size": 3.9}, "PBEsol against r²SCAN+rVV10": {"on_each_member's_sign": {"agree": 2, "disagree": 0}, "on_each_pair's_order": {"agree": 1, "disagree": 0}, "mean_difference": 0.7, "mean_absolute_difference_as_percent_of_the_mean_size": 1.4, "mean_absolute_difference_in_changes_between_members_as_percent_of_their_mean_size": 0.0}, "LDA against r²SCAN+rVV10": {"on_each_member's_sign": {"agree": 2, "disagree": 0}, "on_each_pair's_order": {"agree": 1, "disagree": 0}, "mean_difference": 2.65, "mean_absolute_difference_as_percent_of_the_mean_size": 5.2, "mean_absolute_difference_in_changes_between_members_as_percent_of_their_mean_size": 5.9}}}, {"quantity": "the polarisation that reverses across the cation planes, in μC/cm²", "methods_and_checks": ["DFT, from structures that the learned potential PET-MAD proposed. Each semilocal functional has its own relaxations, and any other method is a single point on those of r²SCAN+rVV10. A film is a bulk cell, strained from its own composition's stress-free polar phase. The nearest checks against measurements follow, for r²SCAN+rVV10. The polarisation by the tetragonal route, against spontaneous ones inferred from Y-doped HfO2 films: 12% off on 3 values (mark 20%). This met our marks. That polarisation, against √3 times the remanent one of (111) HfO2 films with Ce, Y or Zr: 2.1 times as large on 5 values (mark 20%); the changes are 46% off; 2 of 2 go the right way. This missed our marks. A remanent value counts only the part of a film that is polar and switches."], "members": [{"member": "n = 0 (Hf16Zr16O64)", "r²SCAN+rVV10": 67.3, "r²SCAN": 68.5, "PBEsol": 66.9, "LDA": 66.8}, {"member": "n = 1 (Zr16Hf15SrO63)", "r²SCAN+rVV10": 65.2, "r²SCAN": 66.4, "PBEsol": 65.1, "LDA": 65.1}, {"member": "n = 2 (Hf15Zr15Sr2O62)", "r²SCAN+rVV10": 62.2, "r²SCAN": 63.6, "PBEsol": 62.6, "LDA": 62.5}], "agreement": {"margin": 0.3, "all methods": {"on_each_member's_sign": {"agree": 3, "disagree": 0}, "on_each_pair's_order": {"agree": 3, "disagree": 0}}, "r²SCAN against r²SCAN+rVV10": {"on_each_member's_sign": {"agree": 3, "disagree": 0}, "on_each_pair's_order": {"agree": 3, "disagree": 0}, "mean_difference": 1.27, "mean_absolute_difference_as_percent_of_the_mean_size": 2.0, "mean_absolute_difference_in_changes_between_members_as_percent_of_their_mean_size": 3.9}, "PBEsol against r²SCAN+rVV10": {"on_each_member's_sign": {"agree": 3, "disagree": 0}, "on_each_pair's_order": {"agree": 3, "disagree": 0}, "mean_difference": -0.0333, "mean_absolute_difference_as_percent_of_the_mean_size": 0.5, "mean_absolute_difference_in_changes_between_members_as_percent_of_their_mean_size": 15.7}, "LDA against r²SCAN+rVV10": {"on_each_member's_sign": {"agree": 3, "disagree": 0}, "on_each_pair's_order": {"agree": 3, "disagree": 0}, "mean_difference": -0.1, "mean_absolute_difference_as_percent_of_the_mean_size": 0.5, "mean_absolute_difference_in_changes_between_members_as_percent_of_their_mean_size": 15.7}}}]}